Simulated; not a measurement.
{"formula": "MgZn2WN4", "space_group": "I-42m", "property": "Raman spectrum", "method": {"name": "harmonic modes at Γ, from force constants, Born charges and Raman tensors by perturbation theory in r²SCAN, with Placzek's formula for a powder's areas at 532 nm and 300 K, off resonance", "program": "The DFT code, with our own scripts for the modes, their symmetries and their areas", "known_error": "In our tests on 40 insulators, half of 110 measured Raman lines were met within 1.4%, and nine in ten within 7%; the line of largest area was the one that is measured strongest in 8 of 10 crystals (whose spectra we took from memory), and no efficiency was set against a measured one."}, "notes": ["Strongest means of largest area. Widths aren't calculated, and a narrow line may stand taller.", "Only a few kinds of bond are examined in naming a mode's motion, so it may also stretch others.", "Polar modes are given at their transverse frequencies, with only the Raman area that is scattered within about 15 cm⁻¹ of those. Their longitudinal and oblique waves scatter at other frequencies, and are left out of the lines, the total and the shares.", "Stability away from Γ wasn't calculated.", "The values leave out spin–orbit coupling.", "The remaining notes are on the crystal's structure and ground state.", "The gap in r²SCAN is typically 20 to 30% too narrow, by our tests."], "caution": "Some of these results are doubtful; see the notes after them.", "structure": {"cell": {"a": 4.699, "c": 8.965}, "sites": [["Mg", "2a", 0, 0, 0], ["Zn", "4d", 0, 0.5, 0.25], ["W", "2b", 0, 0, 0.5], ["N", "8i", 0.2305, 0.2305, 0.3804]], "relaxed_in": "r²SCAN", "starting_structure": "a calculated one from the Alexandria database"}, "values": {"lines_allowed_by_symmetry": 14, "strongest_line_cm-1": 899, "strongest_line_percent_of_area": 74, "strongest_line_efficiency_1e-9_per_cm_per_sr": 960, "total_efficiency_1e-9_per_cm_per_sr": 1300, "lines": [{"frequency_cm-1": 157, "symmetry": "B1", "area_percent_of_strongest": "<1", "kinetic_energy_and_motion": "Zn 97%"}, {"frequency_cm-1": 162, "symmetry": "E", "area_percent_of_strongest": 4, "kinetic_energy_and_motion": "Zn 61%, W 30%"}, {"frequency_cm-1": 186, "symmetry": "E", "area_percent_of_strongest": "<1", "kinetic_energy_and_motion": "Zn 93%"}, {"frequency_cm-1": 201, "symmetry": "B2", "area_percent_of_strongest": "<1", "kinetic_energy_and_motion": "W 41%, Zn 40%"}, {"frequency_cm-1": 269, "symmetry": "B2", "area_percent_of_strongest": 2, "kinetic_energy_and_motion": "Mg 65%, Zn 26%"}, {"frequency_cm-1": 303, "symmetry": "E", "area_percent_of_strongest": 1, "kinetic_energy_and_motion": "Mg 62%, N 21%"}, {"frequency_cm-1": 448, "symmetry": "E", "area_percent_of_strongest": "<1", "kinetic_energy_and_motion": "N 91%"}, {"frequency_cm-1": 466, "symmetry": "B2", "area_percent_of_strongest": "<1", "kinetic_energy_and_motion": "N 80%, Mg 16%"}, {"frequency_cm-1": 472, "symmetry": "E", "area_percent_of_strongest": "<1", "kinetic_energy_and_motion": "N 73%, Mg 26%"}, {"frequency_cm-1": 537, "symmetry": "A1", "area_percent_of_strongest": 14, "kinetic_energy_and_motion": "N 100%"}, {"frequency_cm-1": 550, "symmetry": "B1", "area_percent_of_strongest": 13, "kinetic_energy_and_motion": "N 97%"}, {"frequency_cm-1": 719, "symmetry": "B2", "area_percent_of_strongest": "<1", "kinetic_energy_and_motion": "N 91%; stretches W–N"}, {"frequency_cm-1": 720, "symmetry": "E", "area_percent_of_strongest": "<1", "kinetic_energy_and_motion": "N 91%; stretches W–N"}, {"frequency_cm-1": 899, "symmetry": "A1", "area_percent_of_strongest": 100, "kinetic_energy_and_motion": "N 100%; stretches W–N"}], "optical_modes_by_where_symmetry_allows_them": {"Raman": "2A1 + 2B1", "Raman and infrared": "4B2 + 6E", "neither Raman nor infrared": "A2"}, "mean_electronic_permittivity": 5.86}, "ground_state": {"method": "r²SCAN", "program": "dft", "energy_above_hull_meV_per_atom": 10, "magnetic_order": "none"}, "notes_on_the_results": {"notes": ["In the vibration at 899 cm⁻¹, with the largest move of an atom taken as 0.1 Å, the first-order changes of length include +0.10 Å for W–N (1.87 Å long), −0.04 Å for Zn–N (2.04 Å long) and −0.04 Å for Mg–N (2.09 Å long).", "With a least direct gap of only 2.67 eV in r²SCAN, the Raman strengths are rough, and in our test a gap of 1.2 eV gave ZnO the wrong strongest line. They grow fast as a gap narrows, so any error in the gap shows in them, and a laser of 2.33 eV that is near the real gap, or above it, gives other strengths, by resonance."]}, "run_times": {"this_property": ["r²SCAN DFPT Γ-point phonons, permittivity and Born charges with their ground state (8 atoms, 147 k-points, further k-points of its own for the field's response): 15 s on 16 vCPUs (Intel Xeon).", "r²SCAN DFPT Raman tensors and χ⁽²⁾ with their ground state (8 atoms, 5×5×5 k-mesh, further k-points of its own for the field's response): 30 s on 16 vCPUs (Intel Xeon).", "Together these used 12 vCPU-minutes."]}}